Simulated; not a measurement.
{"formula": "Sc2MoRu3", "space_group": "Cmmm", "property": "relaxed structure and formation energy", "method": {"name": "r²SCAN", "program": "dft", "known_error": "On alloys and other crystals with few anions or none in our tests, it missed measured formation enthalpies by 0.05 eV per atom and volumes by 1.5% on average. Its competing phases and elements may have used any of our builds. Put on one zero, their energies agreed within 0.13 meV per atom in nine of ten, but about one magnetic run in fifty ended in another state."}, "notes": ["A learned potential took the relaxation's first steps, and DFT finished it. No distortion of lower symmetry was looked for, except any that an order of spins or orbitals brings, so the crystal may be unstable against one.", "The hull is built from a list of measured and predicted phases of these elements, in the same method. Most of those were relaxed by a learned potential and then loosely by DFT, which in a few left the potential's cell as it was.", "In our tests the cohesive energies of 22 transition metals missed by 0.4 eV per atom on average, and a compound carries its elements' errors in proportion.", "The states at the Fermi level are averaged over about 0.1 eV.", "A label such as Ru1 counts that element's sites, in the structure's order.", "The formation energy is relative to hcp Sc (ferromagnetic in r²SCAN, unlike the real metal; the moments lower that metal by about 40 meV per Sc atom), bcc Mo and hcp Ru.", "Our list of phases has no other structure of this formula, so none was compared."], "structure": {"cell": {"a": 4.497, "b": 13.391, "c": 3.136}, "sites": [["Sc", "4i", 0, 0.333, 0], ["Mo", "2a", 0, 0, 0], ["Ru", "2c", 0.5, 0, 0.5], ["Ru", "4j", 0, 0.1574, 0.5]], "relaxed_in": "r²SCAN", "before_relaxation": {"source": "a calculated one from the Alexandria database", "space_group": "Cmmm", "cell": {"a": 4.515, "b": 13.478, "c": 3.149}, "sites": [["Sc", "4i", 0, 0.333, 0], ["Mo", "2a", 0, 0, 0], ["Ru", "2c", 0.5, 0, 0.5], ["Ru", "4j", 0, 0.1585, 0.5]]}}, "values": {"formation_energy_eV_per_atom": -0.433, "energy_above_hull_meV_per_atom": 22, "cohesive_energy_eV_per_atom": 5.86, "band_gap_eV": 0.0, "states_at_fermi_level_per_eV_per_atom": 0.37, "unenhanced_sommerfeld_coefficient_mJ_per_K2_per_mol_of_atoms": 0.87, "density_g_per_cm3": 8.6, "volume_Å3_per_atom": 15.74, "magnetic_order": "none", "dimensions_of_bonding": 3, "is_polar": false, "nearest_neighbours_Å": {"Mo–Ru": 2.63, "Sc–Ru": 2.73}, "neighbours": {"Sc": "8 Ru (2 at 2.73, 4 at 2.74 and 2 at 2.83 Å), 4 Sc (2 at 3.14 and 2 at 3.16 Å) and 2 Mo at 3.17 Å", "Mo": "8 Ru (4 at 2.63 and 4 at 2.74 Å), 2 Mo at 3.14 Å and 4 Sc at 3.17 Å", "Ru1": "4 Sc at 2.73 Å, 4 Mo at 2.74 Å and 6 Ru (4 at 3.08 and 2 at 3.14 Å)", "Ru2": "2 Mo at 2.63 Å, 6 Sc (4 at 2.74 and 2 at 2.83 Å) and 4 Ru (2 at 3.08 and 2 at 3.14 Å)"}, "lowest_mixture_of_other_formulas": [{"formula": "Sc3MoRu4", "space_group": "R-3m", "share_of_atoms": 0.889, "formation_energy_eV_per_atom": -0.508, "structure_is_by_analogy": true}, {"formula": "MoRu3", "space_group": "P6_3/mmc", "share_of_atoms": 0.074, "formation_energy_eV_per_atom": -0.05, "structure_is_from": "the Materials Project"}, {"formula": "Mo", "share_of_atoms": 0.037}], "energy_above_that_mixture_meV_per_atom": 22}, "notes_on_the_results": {"notes": ["No lower state came from starting with parallel or opposed spins."]}, "run_times": {"relaxation_and_ground_state": ["The learned potential PET-MAD, first guess at the structure, which DFT may not use (6 atoms): 18 s on 4 vCPUs (AMD EPYC).", "r²SCAN single point, 10 runs: from 7 s (6 atoms, 324 k-points, light settings) to 29 s (12 atoms, 168 k-points, spin-polarised, light settings) on 4 vCPUs (AMD EPYC), summing to 2.3 min.", "r²SCAN single point, 2 runs (12 atoms, spin-polarised, light settings): 11 s (192 k-points) and 12 s (168 k-points) on 16 vCPUs (AMD EPYC).", "r²SCAN relaxation (6 atoms, 384 k-points, 6 steps): 18 s on 4 vCPUs (AMD EPYC).", "r²SCAN single point with band energies (6 atoms, 432 k-points, bands at 367 k-points): 8 s on 16 vCPUs (AMD EPYC).", "Together these used 20 vCPU-minutes."]}}